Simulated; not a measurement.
{"formula": "Ba3NF3", "space_group": "P2_1/m", "property": "band gap", "method": {"name": "HSE06, without phonons or spin–orbit coupling, but for the values that name the coupling", "program": "dft", "known_error": "In our tests on 150 semiconductors to which it gave 1 to 4 eV, HSE06 missed the measured gap by 0.3 eV on average, and was up to about 1 eV too narrow in ionic ones."}, "notes": ["Coordinates of k are in the reciprocal axes of the conventional cell."], "values": {"band_gap_eV": 2.27, "gap_type": "indirect", "valence_top_at": "zone-boundary point k = (0, 0.5, 0.5)", "conduction_bottom_at": "zone-boundary point k = (0, 0, 0.5)", "least_direct_gap_eV": 2.63, "least_direct_gap_at": "zone-boundary point k = (0, 0, 0.5)", "band_gap_with_spin_orbit_eV": 2.27}, "structure": {"cell": {"a": 7.602, "b": 4.052, "c": 10.602, "beta": 102.14}, "sites": [["Ba", "2e", 0.0831, 0.25, 0.3677], ["Ba", "2e", 0.2247, 0.25, 0.9244], ["Ba", "2e", 0.5933, 0.25, 0.3453], ["N", "2e", 0.1675, 0.25, 0.657], ["F", "2e", 0.0103, 0.25, 0.108], ["F", "2e", 0.5544, 0.25, 0.0977], ["F", "2e", 0.6478, 0.25, 0.6053]], "relaxed_in": "r²SCAN", "starting_structure": "a calculated one from the Alexandria database"}, "ground_state": {"method": "r²SCAN", "program": "dft", "energy_above_hull_meV_per_atom": 41, "band_gap_eV": 1.55, "magnetic_order": "none"}, "notes_on_the_results": {"notes": ["Spin–orbit coupling doesn't change the gap in r²SCAN on this structure, and so is taken not to change HSE06's."]}, "run_times": {"this_property": ["HSE06 single point with band energies (14 atoms, 30 k-points, bands at 9 k-points): 26 s on 16 vCPUs (AMD EPYC).", "r²SCAN+SOC single point with band energies (14 atoms, 30 k-points, with a search for the band edges over many further k-points): 28 s on 16 vCPUs (AMD EPYC).", "Together these used 14 vCPU-minutes.", "Of these, the runs added for a study of the band edges with spin–orbit coupling (methods run: r²SCAN+SOC) used 7.5 vCPU-minutes.", "A calculation may also rest on runs that weren't added for it."]}}